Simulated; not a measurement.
{"formula": "CaMg2Ge2", "space_group": "P4/nmm", "property": "electric field gradients and quadrupole couplings", "method": {"name": "r²SCAN", "program": "dft", "known_error": "In our tests on 74 crystals, 83 quadrupole couplings of various elements lay typically 10% from the measured ones, and within 25% four times in five, though small ones can be far off."}, "notes": ["The gradients are for atoms at rest. Vzz is the tensor's principal value of largest size. A coupling is the size of eQVzz/h, for the isotope's tabulated quadrupole moment Q (Stone, IAEA, INDC(NDS)-0833, 2021). A site's number counts its element's sites in the structure's order."], "caution": "Some of these results are doubtful; see the notes after them.", "values": {"sites": {"Ca": {"Vzz_1e21_V_per_m2": 0.85, "asymmetry": 0.0, "isotope": "43Ca", "quadrupole_coupling_size_MHz": 0.835, "highest_NQR_line_MHz": 0.179}, "Mg1": {"Vzz_1e21_V_per_m2": -0.04}, "Mg2": {"Vzz_1e21_V_per_m2": -1.26, "asymmetry": 0.0, "Vzz_axis": "along c (towards a neighbouring Ge)", "isotope": "25Mg", "quadrupole_coupling_size_MHz": 6.07, "highest_NQR_line_MHz": 1.82}, "Ge1": {"Vzz_1e21_V_per_m2": -15.5, "asymmetry": 0.0, "isotope": "73Ge", "quadrupole_coupling_size_MHz": 73.6, "highest_NQR_line_MHz": 12.3}, "Ge2": {"Vzz_1e21_V_per_m2": -2.03, "asymmetry": 0.0, "isotope": "73Ge", "quadrupole_coupling_size_MHz": 9.64, "highest_NQR_line_MHz": 1.61}}}, "structure": {"origin_choice": 2, "cell": {"a": 4.452, "c": 11.256}, "sites": [["Ca", "2c", 0.25, 0.25, 0.2584], ["Mg", "2a", 0.75, 0.25, 0], ["Mg", "2c", 0.25, 0.25, 0.6331], ["Ge", "2b", 0.75, 0.25, 0.5], ["Ge", "2c", 0.25, 0.25, 0.8597]], "relaxed_in": "r²SCAN", "starting_structure": "a calculated one from the Open Quantum Materials Database"}, "ground_state": {"method": "r²SCAN", "program": "dft", "energy_above_hull_meV_per_atom": 98, "magnetic_order": "none"}, "notes_on_the_results": {"notes": ["At Ca, Ge1 and Ge2, a coarser mesh of k-points may change the gradient by up to a quarter, or by 0.04 × 10²¹ V/m² where it is small.", "At Mg1 the asymmetry comes out as 0.00, with Vzz along c, and 25Mg's coupling and highest NQR line as 0.173 and 0.052 MHz. Only Vzz is given as a value, and it shows only that the gradient is near zero, since in a metal so small a one may be mostly the k-mesh's noise.", "The remaining notes are on the crystal's structure and ground state.", "Another structure of this formula, one built by analogy with a form of CaZn₂Ge₂, in space group I4/mmm, lies 54 meV per atom below the crystal."]}, "run_times": {"this_property": ["r²SCAN single point with electric field gradients (10 atoms, 1,690 k-points): 13 s on 16 vCPUs (Intel Xeon).", "r²SCAN single point with electric field gradients (10 atoms, 784 k-points): 36 s on 4 vCPUs (Intel Xeon).", "Together these used 5.9 vCPU-minutes."]}}